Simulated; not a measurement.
{"formula": "FeIrAs6", "space_group": "C2/m", "property": "orbital make-up of the electronic states", "method": {"name": "r²SCAN, with Löwdin's projections of the states", "program": "our DFT code", "known_error": "In our tests on 61 crystals, our DFT code and VASP agreed within 0.05 eV on a centre and 1 point on a share nine times in ten, but another choice of orbitals often changes a share by 10 to 60% of itself, and typically moves a centre by 0.1 eV, or by 0.3 for an early metal's d and 0.7 for a metal's p."}, "notes": ["Our DFT code projects the states on free atoms' orbitals, made orthogonal by Löwdin's method, and our own script averages over energy, so counts and shares are approximate.", "A shell's centre is the mean energy of the middle 80% of its filled states, over all its element's atoms, and its marks are the means around their 10% and 90% points. Its count includes its share of the bonds, so a formally empty shell has one too.", "Energies are from the Fermi level, and states are counted down to −12 eV, or −17 for As 4s and As 4p. A shell may have gaps between its marks, so its centre is a mean and needn't be a level. Weight in a distant band can pull a mark far out, and the centre too.", "Densities of states are of both spins, and are converged to about 5%, except beside narrow peaks and in dips. Those at the Fermi level are averaged over about 0.1 eV, so beside a steep edge they take in its tail.", "The rest of the states lies in shells that aren't named, such as most elements' outer s, or in no orbital, as between the atoms. Most metals' empty p shells aren't projected on, so their neighbours' counts and shares take in part of that weight.", "These states are calculated without spin–orbit coupling, which would split Ir 5d.", "The remaining notes are on the crystal's structure and ground state.", "r²SCAN puts the magnetic metals Cr, Fe and Co too low in energy beside many of their compounds, so one that has been made can seem unstable, most of all where that element is among its competing phases.", "r²SCAN can give a metal moments that are too large, or that the real one lacks, and can choose the wrong order."], "caution": "The crystal's structure or ground state is in some doubt; see the notes after the results.", "structure": {"cell": {"a": 11.902, "b": 8.419, "c": 8.417, "beta": 135.02}, "sites": [["Fe", "4e", 0.25, 0.25, 0], ["Ir", "4f", 0.25, 0.25, 0.5], ["As", "4i", 0.1428, 0, 0.2955], ["As", "4i", 0.1517, 0, 0.9983], ["As", "8j", 0.0056, 0.3468, 0.6531], ["As", "8j", 0.1534, 0.3528, 0.1479]], "relaxed_in": "r²SCAN", "starting_structure": "a guess, made by putting other elements into another crystal's structure, and relaxing or resizing it with learned potentials"}, "values": {"filled_shells": {"Fe 3d": {"electrons_per_atom": 6.9, "centre_eV": -1.95, "lower_mark_eV": -4.0, "upper_mark_eV": -0.6}, "Ir 5d": {"electrons_per_atom": 7.9, "centre_eV": -3.23, "lower_mark_eV": -6.0, "upper_mark_eV": -1.4}, "As 4s": {"electrons_per_atom": 1.7, "centre_eV": -11.1, "lower_mark_eV": -13.8, "upper_mark_eV": -6.2}, "As 4p": {"electrons_per_atom": 3.4, "centre_eV": -3.62, "lower_mark_eV": -8.2, "upper_mark_eV": -1.1}}, "states_at_the_fermi_level_per_eV_per_atom": 0.029, "mean_states_per_eV_per_atom_in_ranges_from_the_fermi_level": {"−1.5 to 0 eV": 0.59, "−0.3 to 0 eV": 0.072, "0 to 0.3 eV": 0.19, "0 to 1.5 eV": 0.2}, "shares_at_the_fermi_level_percent": {"As 4p": 46, "Fe 3d": 39, "As 4s": 5, "Ir 5d": 5, "the rest": 5}, "states_at_the_fermi_level_per_eV_per_atom_of_its_element": {"Fe 3d": 0.089, "Ir 5d": 0.012, "As 4s": 0.002, "As 4p": 0.018}}, "ground_state": {"method": "r²SCAN", "program": "our DFT code", "energy_above_hull_meV_per_atom": 14, "magnetic_order": "antiferromagnetic"}, "notes_on_the_results": {"notes": ["Within 1.5 eV of the Fermi level the density of states, per eV and atom and averaged over about 0.1 eV, is highest (1.11) at the lower end of that range. Within 1.5 eV of the Fermi level it is lowest (0.010) at +0.85 eV.", "The remaining notes are on the crystal's structure and ground state.", "The ground state's bands, in r²SCAN, touch or overlap only slightly, and that functional can close a real gap."]}, "run_times": {"this_property": ["Our DFT code, r²SCAN single point with density of states (32 atoms, 4×4×4 k-mesh, 8×8×8 k-mesh for the density of states, spin-polarised): 5.2 min on 16 vCPUs (AMD EPYC)."]}}